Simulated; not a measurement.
{"material": "amorphous Sb₃₈S₆₂", "family": "infrared chalcogenide glasses", "design": {"base": "S", "second": "Sb", "second_percent": 38, "third": null, "third_percent": 0, "fourth": null, "fourth_percent": 0}, "nominal_atomic_percent": {"S": 62.0, "Sb": 38.0}, "method": "One cell of this glass, which learned potentials quenched from the melt and DFT then relaxed. One cell's values scatter about the glass's. The melts were cooled under a load, which was chosen to bring six trial glasses near their measured densities. So fast a quench leaves more disorder than a real glass has, and the composition may really crystallise or unmix. VASP then calculated the cells in r²SCAN+rVV10 at one k-point, without spin. A cell counts as relaxed if no force is over 0.15 eV/Å. A learned potential proposes how the ions follow a strain or a field, and directions in which it slides are pinned. That can leave one cell's modulus a fifth too high. The moduli are Voigt's averages, an upper bound. Neighbours are counted within 0.4 Å of the sum of their covalent radii but not across four-membered rings, and their means are over the atoms. The mean bond length averages each kind of bond's median. The formation energy is from the elements' crystals and molecules, whose runs had their own cutoff and k-meshes, with no correction. The electrons' responses are plain r²SCAN's. The spectrum is of independent electrons on a finer mesh, with the empty bands raised by HSE06's shift. Tauc's line is fitted where α is 100,000 to 400,000 per cm. The index is at 1550 nm, from that spectrum alone. The index leaves out the defects' absorption, below the Tauc gap or under 0.25 eV in r²SCAN. A nearly gapless cell's index can be a fifth from the others'.", "check_against_measurements": {"summary": "Against measurements on chalcogenide films and glasses, this method's mean error, and its root-mean-square error in a change, were: density 3% low and 4% (32 cases, and 1 with no value); Young's modulus 14% low and 20% (32 cases); index 7% high and 11% (18 cases); dielectric constant κ 4% high and 24% (8 cases, and 2 with no value); Tauc gap 22% low and 29% (27 cases). Over amorphous materials of all sorts, they were 1% high and 2% for 50 bond lengths, and 1% high and 13% for 53 coordination numbers. Between like materials the Tauc gap did no better than predicting no change. There were too few cases to judge dielectric constant κ. No formation energy or thermal conductivity was compared.", "properties": {"density": {"bar": "met", "least_change_taken_as_resolved": "10%"}, "Young's modulus": {"bar": "missed, with an error in a change of 20%, against a bar of 13% and 44% for predicting no change", "least_change_taken_as_resolved": "22%"}, "refractive index": {"bar": "missed, with an error in a change of 11%, against a bar of 3.5% and 22% for predicting no change", "least_change_taken_as_resolved": "13%"}, "mean bond length": {"bar": "missed, with an error in a change of 2.7% among films, against a bar of 2% and 22% for predicting no change", "least_change_taken_as_resolved": "4%"}, "mean coordination number": {"bar": "missed, with an error in a change of 13% (15% among films), against a bar of 10% and 69% for predicting no change", "least_change_taken_as_resolved": "17%"}}, "failed": {"Tauc gap, between like materials": "an error in a change of 29%, against a bar of 9% and 24% for predicting no change"}}, "atoms_in_the_cell": {"S": 62, "Sb": 38}, "density_g_per_cm3": 3.991, "youngs_modulus_gpa": 20.96, "mean_bond_length_angstrom": 2.495, "formation_energy_ev_per_atom": -0.178, "bulk_modulus_gpa": 17.707, "shear_modulus_gpa": 8.045, "failures": [], "structure_from_the_learned_potential": {"cubic_cell_side_angstrom": 13.854, "positions_angstrom": {"S": [[9.428, 2.195, 8.653], [3.423, 13.129, 8.778], [3.305, 3.193, 5.636], [7.162, 11.138, 10.549], [9.83, 10.711, 11.783], [10.047, 11.052, 5.197], [2.474, 1.63, 1.834], [6.5, 6.295, 4.716], [12.953, 10.483, 0.293], [2.469, 5.236, 0.895], [7.572, 13.654, 2.787], [4.032, 8.601, 0.365], [6.324, 12.074, 0.327], [10.83, 5.544, 3.7], [13.147, 0.043, 1.004], [1.45, 9.343, 7.418], [5.694, 0.589, 11.51], [1.555, 4.319, 11.598], [11.935, 6.485, 0.74], [12.081, 8.511, 6.734], [13.524, 3.457, 2.4], [13.164, 10.473, 10.869], [12.095, 4.089, 9.911], [9.047, 0.764, 13.702], [3.701, 9.547, 4.468], [1.109, 8.341, 2.018], [3.878, 11.317, 11.834], [11.153, 7.348, 10.98], [3.638, 13.427, 4.311], [8.939, 0.478, 5.967], [0.965, 7.669, 12.212], [6.834, 9.109, 2.789], [1.431, 5.806, 4.154], [7.95, 5.343, 10.339], [5.513, 7.936, 10.84], [8.068, 7.89, 13.319], [11.687, 8.744, 3.167], [12.307, 0.16, 5.548], [11.286, 0.91, 11.152], [5.841, 5.81, 1.195], [7.259, 3.376, 3.687], [4.23, 6.808, 6.834], [1.157, 5.657, 8.104], [8.558, 8.97, 7.645], [11.875, 3.225, 13.247], [2.927, 2.996, 9.026], [9.511, 10.733, 1.302], [8.925, 4.257, 0.662], [6.217, 11.82, 5.397], [10.45, 2.131, 2.87], [6.436, 3.462, 8.013], [4.754, 9.872, 8.106], [6.833, 13.782, 8.322], [12.416, 3.66, 6.368], [5.887, 2.203, 0.766], [2.607, 11.779, 1.556], [5.253, 3.929, 11.811], [0.244, 11.106, 4.761], [1.04, 13.287, 11.794], [0.505, 13.164, 8.04], [10.356, 12.375, 8.713], [9.632, 5.769, 7.095]], "Sb": [[11.843, 1.881, 8.895], [8.522, 11.488, 7.085], [11.074, 9.704, 9.911], [4.562, 2.025, 7.498], [1.511, 13.54, 2.941], [9.653, 2.717, 12.344], [8.179, 2.045, 1.779], [11.694, 11.035, 2.359], [12.234, 5.573, 7.935], [1.768, 9.64, 0.057], [6.669, 0.403, 4.986], [12.665, 12.576, 12.653], [9.873, 7.961, 5.814], [6.118, 8.728, 5.103], [10.299, 9.015, 13.52], [7.946, 7.723, 10.781], [3.279, 2.528, 11.398], [5.927, 10.013, 12.629], [12.663, 11.882, 6.699], [8.884, 0.143, 9.932], [3.152, 10.996, 6.58], [3.262, 7.107, 2.354], [0.459, 2.153, 0.456], [1.373, 11.724, 9.862], [5.43, 12.654, 9.964], [10.315, 13.382, 4.175], [3.139, 8.07, 8.699], [4.394, 13.275, 13.415], [13.631, 8.66, 4.706], [2.958, 6.123, 12.523], [5.112, 3.794, 2.467], [2.428, 5.335, 6.175], [12.837, 6.018, 12.337], [10.124, 3.895, 5.377], [5.59, 5.116, 9.67], [4.748, 11.552, 3.153], [7.645, 6.762, 2.568], [11.323, 4.212, 1.61]]}}, "structure_relaxed_by_dft": {"cubic_cell_side_angstrom": 14.014, "positions_angstrom": {"S": [[9.518, 2.2, 8.71], [3.454, 13.457, 9.066], [3.304, 3.274, 5.746], [7.137, 11.207, 10.679], [10.013, 10.914, 11.872], [10.249, 11.209, 5.322], [2.518, 1.548, 1.595], [6.948, 6.277, 5.061], [13.053, 10.49, 0.177], [2.609, 5.307, 1.009], [7.588, 13.817, 2.688], [4.24, 8.859, 0.351], [6.611, 11.751, 0.256], [11.179, 5.482, 3.756], [13.287, 13.896, 0.91], [1.366, 9.441, 7.364], [5.904, 0.551, 11.783], [1.511, 4.27, 11.995], [12.156, 6.485, 0.797], [12.136, 8.532, 6.741], [13.737, 3.356, 2.262], [13.373, 10.514, 10.858], [12.208, 4.102, 10.072], [9.09, 0.821, 13.815], [3.548, 9.732, 4.544], [1.168, 8.498, 1.94], [3.936, 11.599, 12.091], [11.149, 7.5, 11.22], [3.73, 13.522, 4.152], [8.855, 0.312, 6.004], [0.918, 7.66, 12.393], [7.344, 9.216, 3.311], [1.473, 5.889, 4.122], [7.905, 5.601, 10.511], [5.432, 8.155, 11.031], [7.847, 8.447, 13.335], [11.815, 8.913, 3.14], [12.371, 0.155, 5.699], [11.359, 0.932, 11.278], [6.021, 6.065, 1.476], [7.477, 3.39, 3.744], [4.234, 6.908, 6.862], [1.088, 5.879, 8.062], [8.447, 8.923, 7.233], [11.989, 3.239, 13.348], [2.882, 3.177, 9.203], [9.734, 11.149, 1.263], [9.076, 4.312, 0.68], [6.219, 11.912, 5.422], [10.637, 2.05, 2.748], [6.403, 3.504, 8.319], [4.617, 10.074, 8.182], [6.898, 13.945, 8.455], [12.725, 3.718, 6.555], [6.029, 2.407, 0.801], [2.708, 11.875, 1.419], [5.22, 3.983, 11.961], [0.154, 11.262, 4.882], [1.054, 13.315, 11.917], [0.461, 13.376, 8.166], [10.429, 12.592, 8.773], [9.83, 5.654, 7.1]], "Sb": [[11.946, 1.883, 9.03], [8.611, 11.925, 7.09], [11.21, 9.759, 10.053], [4.484, 2.119, 7.687], [1.595, 13.653, 2.77], [9.737, 2.782, 12.496], [8.314, 2.094, 1.781], [11.95, 11.204, 2.308], [12.367, 5.594, 8.126], [1.912, 9.809, 14.011], [6.554, 0.291, 4.863], [12.809, 12.595, 12.692], [10.044, 7.78, 5.697], [6.444, 8.678, 5.563], [10.322, 9.321, 13.71], [7.915, 8.004, 10.789], [3.265, 2.544, 11.547], [5.831, 10.034, 12.692], [12.779, 12.032, 6.86], [9.013, 0.195, 10.057], [3.027, 11.13, 6.537], [3.156, 7.151, 2.575], [0.4, 2.018, 0.301], [1.431, 11.91, 9.898], [5.501, 12.871, 10.143], [10.465, 13.458, 4.276], [3.051, 8.233, 8.69], [4.787, 13.342, 13.736], [13.71, 8.812, 4.757], [2.914, 6.158, 12.733], [5.334, 3.947, 2.577], [2.458, 5.436, 6.224], [12.915, 6.083, 12.521], [10.481, 3.834, 5.425], [5.544, 5.221, 9.851], [4.77, 11.451, 3.235], [7.92, 6.838, 2.852], [11.496, 4.175, 1.594]]}}, "run_times": ["melt and quench on a learned NEP in LAMMPS, and an anneal on PET-MAD-S 1.6, 6 runs (100 atoms): 754 to 1,293 s each on 4 vCPUs (AMD EPYC, Intel Xeon).", "r²SCAN+rVV10 relaxation in VASP, 6 runs (100 atoms): 490 to 1,755 s each on 16 vCPUs (AMD EPYC, Intel Xeon).", "r²SCAN response to a field in VASP, 3 runs (100 atoms): 1,198 to 2,361 s each on 16 vCPUs (AMD EPYC, Intel Xeon).", "r²SCAN+rVV10 force constants in VASP, with no result: 319 s on 16 vCPUs (AMD EPYC).", "r²SCAN+rVV10 elastic constants in VASP, 5 runs (100 atoms): 623 to 1,198 s each on 16 vCPUs (AMD EPYC, Intel Xeon).", "HSE06 levels in VASP, 3 runs (100 atoms): 162 to 205 s each on 16 vCPUs (AMD EPYC, Intel Xeon).", "r²SCAN optical spectrum in VASP, 3 runs (100 atoms): 393 to 711 s each on 16 vCPUs (AMD EPYC, Intel Xeon).", "r²SCAN+rVV10 force constants in VASP, 2 runs (100 atoms): 436 to 551 s each on 16 vCPUs (AMD EPYC, Intel Xeon)."]}